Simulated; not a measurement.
{"what": "The passage of one Y atom through hexagonal bilayer SiO₂ with no defect.", "series": ["Metals through hexagonal bilayer SiO₂ with no defect (the metal changes)", "Y through openings in hexagonal bilayer SiO₂ (the opening changes)", "Y through sheets with no defect (the sheet changes)"], "method": "Plane-wave PAW DFT in our DFT code, with a smooth cutoff about 540 eV, Gaussian smearing of 0.01 eV, a dipole correction and a search for lower electronic states at each minimum and top. Structures, and every value that names no other method, are from r²SCAN+rVV10 on Γ alone, at its own lattice constant. The values of HSE06+rVV10, rev-vdW-DF2, RPBE are single points at those structures, and not their own minima or saddles. HSE06's rVV10 has our DFT code's own fitted damping. RPBE has no dispersion. The periodic cell is neutral, with one guest, and the sheet free-standing, with no substrate, metal film or field. Energies are static, with no zero-point or thermal terms, and with collinear spin and no spin–orbit coupling.", "search": "The learned potential PET-MAD-S 1.6 proposed the structures: it dropped the atom on up to ten spots of each face (or of one, where they're alike) and put it at 16 random places in the sheet, all within 3.2 Å of the cell's middle, and relaxed 11 ways through, of which 1 had its minima relaxed in DFT. The minima and tops given here were then relaxed in r²SCAN+rVV10, with every atom free and the cell fixed, the tops by a climbing elastic band. The atom was also dropped on any of the usual sites that those lacked in r²SCAN+rVV10 itself. The path is the lowest over all those hops, which may be joined through copies by symmetry. Hops that looked far lower than the highest weren't climbed. No path was tried on which the atom stays behind in place of one of the sheet's, so a lower route may exist.", "lab_check": "The barriers are unchecked, as we found no measured one for a metal's passage through a known opening. Against related measurements, mostly on supported sheets or bulk crystals, r²SCAN+rVV10 missed two of our marks. Taking a top under the free atom's energy plus 0.3 eV as passable, it gave 4 of 5 reported outcomes (3 of them inferred with DFT's help), but not the only one that was blocked, Au at bilayer silica. For K on graphene it gave a binding 46% (0.46 eV) stronger, and a height just over 7% lower, than those on graphite, against marks of 25% and 7%. It met our marks on 6 bond lengths in graphene's holes (1.2% off on average; 4 are EXAFS fits of N-doped carbon powders) and on adatoms' sites and magnetism (5 of 6 right, but not Co's site).", "known_errors": "The search can miss a lower path or minimum. A second one, with other random starts and twice the effort, moved 5 of 58 random cases' barriers by over 0.1 eV: one down by 0.4 eV (53%), and four up by 8 to 14%. Another learned potential led DFT to a barrier over 0.1 eV lower in 2 of 27 (by 4 to 5%), and to such a deeper minimum in 1 of 28 (by 7% of its binding). Cells about twice as large moved 10 barriers by 0.05 eV on average (1.5% of their mean, but 45% of the smallest), and their binding energies by up to 7%, though the cases that depend most on the k-mesh weren't among them. In 4 cases VASP, on the same structures, differed by up to 0.02 eV in the barrier (at most 8%) and up to 0.13 eV in the binding energy (29% of that one).", "definitions": "A minimum counts if the guest has pulled none of the sheet's atoms from its place, or else only where no other was found. A landing is the lowest such one that an atom dropped from that side relaxed into, which can lie within the sheet, or at which the proposed paths stopped at over 2.6 Å from the middle on that side, if the way from there has the same top. A barrier is the path's top over that landing, so it leaves out the energy to get away again afterwards. The binding energy is the free atom's and the empty sheet's, less that of the deepest minimum that counts, which needn't lie on the path. A height is over the sheet's middle plane, as that lies about the atom. The solid metal is hcp Y.", "doubts": ["Some of these results are doubtful; see the notes after them."], "empty_sheet": {"cell": "Si28O56", "unstrained_lattice_constant_A": 5.262, "faces_are_alike": true, "widest_straight_channel_radius_to_the_nuclei_A": 2.62, "cell_moment_muB": {"r²SCAN+rVV10": 0.0, "HSE06+rVV10": 0.0, "rev-vdW-DF2": 0.0, "RPBE": 0.0}, "highest_filled_and_lowest_empty_level_from_the_upper_vacuum_eV": {"r²SCAN+rVV10": [-8.43, -2.34], "HSE06+rVV10": [-9.31, -2.25]}}, "free_atom_moment_muB": {"r²SCAN+rVV10": 1.0, "HSE06+rVV10": 1.0, "rev-vdW-DF2": 1.0, "RPBE": 1.0}, "outcome": "A trap lies on the path, out of which the atom has to climb about 2.2 eV in r²SCAN+rVV10, more than the barrier from above.", "energies": {"barrier_from_above_eV": {"r²SCAN+rVV10": 1.34, "HSE06+rVV10": 1.29, "rev-vdW-DF2": 1.43, "RPBE": 1.15}, "binding_energy_eV": {"r²SCAN+rVV10": 1.47, "HSE06+rVV10": 1.31, "rev-vdW-DF2": 1.6, "RPBE": 0.84}, "top_over_the_free_atom_eV": {"r²SCAN+rVV10": 0.71, "HSE06+rVV10": 0.96, "rev-vdW-DF2": 0.66, "RPBE": 1.71}, "top_over_the_deepest_minimum_eV": {"r²SCAN+rVV10": 2.18, "HSE06+rVV10": 2.27, "rev-vdW-DF2": 2.26, "RPBE": 2.55}, "deepest_minimum_over_the_solid_metal_eV": {"r²SCAN+rVV10": 2.87}, "top_over_the_solid_metal_eV": {"r²SCAN+rVV10": 5.05}}, "agreement": {"barrier_from_above": "The 4 functionals span 0.28 eV (21% of r²SCAN+rVV10's value), and agree on the sign.", "binding_energy": "The 4 functionals span 0.76 eV (52% of r²SCAN+rVV10's value), and agree on the sign.", "top_over_the_free_atom": "The 4 functionals span 1.05 eV (148% of r²SCAN+rVV10's value), and agree on the sign."}, "landing_from_above": {"height_A": 2.68, "nearest_neighbours_A": {"O": [2.52, 2.52, 2.56, 2.56, 2.58, 2.59]}, "guest_hirshfeld_moment_muB": 0.14, "guest_bader_charge_e": 1.02, "largest_move_of_a_sheet_atom_A": 0.17, "cell_moment_muB": {"r²SCAN+rVV10": 1.0, "HSE06+rVV10": 1.0, "rev-vdW-DF2": 1.0, "RPBE": 0.45}, "highest_filled_and_lowest_empty_level_from_the_upper_vacuum_eV": {"r²SCAN+rVV10": [-2.48, -2.39], "HSE06+rVV10": [-2.49, -2.31]}}, "deepest_minimum": {"height_A": 2.59, "nearest_neighbours_A": {"O": [2.27, 2.27, 2.65, 2.66], "Si": [3.07, 3.07, 3.15, 3.15]}, "guest_hirshfeld_moment_muB": 0.81, "guest_bader_charge_e": 1.54, "sheet_bonds_made": ["Si–Si from 3.04 to 2.38 Å"], "largest_move_of_a_sheet_atom_A": 1.71, "cell_moment_muB": {"r²SCAN+rVV10": 1.0, "HSE06+rVV10": 1.0, "rev-vdW-DF2": 1.0, "RPBE": 1.0}, "highest_filled_and_lowest_empty_level_from_the_upper_vacuum_eV": {"r²SCAN+rVV10": [-4.11, -2.47], "HSE06+rVV10": [-4.33, -2.25]}}, "top_of_the_path": {"height_A": 0.01, "nearest_neighbours_A": {"O": [2.65, 2.68, 2.75, 2.81], "Si": [3.13, 3.24, 3.26, 3.26]}, "guest_hirshfeld_moment_muB": 0.65, "guest_bader_charge_e": 0.84, "largest_move_of_a_sheet_atom_A": 0.3, "cell_moment_muB": {"r²SCAN+rVV10": 1.0, "HSE06+rVV10": 1.0, "rev-vdW-DF2": 1.0, "RPBE": 1.0}, "highest_filled_and_lowest_empty_level_from_the_upper_vacuum_eV": {"r²SCAN+rVV10": [-3.24, -2.26], "HSE06+rVV10": [-3.44, -2.14]}, "energy_of_bending_the_sheet_alone_eV": 1.1}, "path": {"about": "From above to below, in r²SCAN+rVV10. Energies count from the landing from above, and the images' include the smearing's entropy.", "steps": [{"minimum_eV": 0.0, "height_A": 2.68, "nearest_neighbours_A": {"O": [2.52, 2.52, 2.56, 2.56, 2.58, 2.59]}}, {"hop": "climbed", "top_eV": 1.34, "images_height_A": [2.68, 2.51, 2.49, 0.15, 0.02, 0.01, -1.43, -2.57, -2.68], "images_eV": [0.0, 0.07, -0.77, 1.1, 1.32, 1.34, 0.28, -0.71, 0.0], "images_cell_moment_muB": [1.0, 1.0, 1.0, 1.0, 1.0, 1.0, 1.0, 1.0, 1.0], "its_dips_relaxed": [{"minimum_eV": -0.84, "height_A": 2.59, "nearest_neighbours_A": {"O": [2.27, 2.27, 2.65, 2.66], "Si": [3.07, 3.07, 3.15, 3.15]}}, {"minimum_eV": -0.84, "height_A": -2.59, "nearest_neighbours_A": {"O": [2.27, 2.27, 2.65, 2.65], "Si": [3.07, 3.07, 3.15, 3.15]}}]}, {"minimum_eV": 0.0, "height_A": -2.68, "nearest_neighbours_A": {"O": [2.52, 2.52, 2.56, 2.56, 2.58, 2.59]}}]}, "structures": {"about": "Cartesian positions in Å, from r²SCAN+rVV10, of the guest and of 24 of the sheet's atoms about its way.", "cell": [[13.155, 4.557, 0.0], [-10.524, 9.114, 0.0], [0.0, 0.0, 18.0]], "empty": ["Si 0.00 3.04 1.61", "O 0.00 3.04 0.00", "Si 0.00 3.04 -1.61", "Si 2.63 1.52 1.61", "O 2.63 1.52 0.00", "Si 2.63 1.52 -1.61", "O 1.32 2.29 2.15", "O 1.31 2.26 -2.15", "O 2.62 0.00 2.15", "O 2.65 0.00 -2.15", "O -1.31 2.27 2.15", "O -1.32 2.29 -2.15", "Si 0.00 -3.04 1.61", "O 0.00 -3.04 0.00", "Si 0.00 -3.04 -1.61", "O -1.31 -2.27 2.15", "O -1.32 -2.29 -2.15", "O -2.64 0.00 2.15", "O -2.62 0.00 -2.15", "Si 2.63 -1.52 1.61", "O 2.63 -1.52 0.00", "Si 2.63 -1.52 -1.61", "O 1.32 -2.29 2.15", "O 1.31 -2.26 -2.15"], "landing_from_above": ["Y 0.01 0.01 2.67", "Si 0.01 3.06 1.58", "O 0.00 3.07 -0.01", "Si 0.00 3.04 -1.64", "Si 2.66 1.53 1.58", "O 2.66 1.53 -0.01", "Si 2.64 1.52 -1.64", "O 1.27 2.18 2.17", "O 1.33 2.31 -2.15", "O 2.52 0.00 2.17", "O 2.60 0.00 -2.16", "O -1.23 2.14 2.16", "O -1.30 2.25 -2.16", "Si -0.01 -3.06 1.57", "O -0.01 -3.07 -0.02", "Si 0.00 -3.04 -1.64", "O -1.27 -2.18 2.17", "O -1.30 -2.25 -2.16", "O -2.53 0.00 2.17", "O -2.67 0.00 -2.16", "Si 2.65 -1.53 1.57", "O 2.65 -1.53 -0.02", "Si 2.63 -1.52 -1.64", "O 1.23 -2.14 2.16", "O 1.33 -2.31 -2.16"], "deepest_minimum": ["Y 0.13 -0.21 2.55", "Si 0.03 3.06 1.59", "O -0.01 3.07 0.00", "Si -0.01 3.07 -1.63", "Si 2.65 1.41 1.57", "O 2.63 1.54 -0.02", "Si 2.63 1.53 -1.64", "O 1.27 2.15 2.14", "O 1.31 2.31 -2.15", "O 2.36 -0.09 2.15", "O 2.62 0.03 -2.23", "O -1.24 2.18 2.16", "O -1.33 2.31 -2.14", "Si 0.39 -3.07 1.47", "O -0.28 -3.01 -0.03", "Si -0.05 -3.01 -1.61", "O -1.11 -2.07 2.15", "O -1.33 -2.24 -2.23", "O -2.49 0.01 2.14", "O -2.66 0.03 -2.15", "Si 2.46 -1.89 1.48", "O 2.75 -1.28 -0.02", "Si 2.63 -1.46 -1.61", "O 2.00 -3.48 1.12", "O 1.29 -2.24 -2.06"], "top_of_the_path": ["Y 0.27 -0.04 0.00", "Si 0.01 2.99 1.62", "O 0.03 2.76 -0.01", "Si 0.01 2.98 -1.63", "Si 2.65 1.49 1.63", "O 2.52 1.42 0.00", "Si 2.63 1.48 -1.65", "O 1.30 2.20 2.19", "O 1.34 2.30 -2.22", "O 2.88 0.00 2.22", "O 2.91 0.02 -2.29", "O -1.36 2.36 2.18", "O -1.31 2.23 -2.18", "Si 0.00 -2.99 1.59", "O 0.02 -2.77 -0.03", "Si 0.00 -3.00 -1.67", "O -1.39 -2.41 2.17", "O -1.34 -2.28 -2.22", "O -2.61 -0.01 2.20", "O -2.76 0.00 -2.19", "Si 2.66 -1.50 1.64", "O 2.53 -1.42 0.02", "Si 2.54 -1.44 -1.65", "O 1.26 -2.15 2.16", "O 1.37 -2.41 -2.27"]}, "notes_on_the_results": {"doubts": ["The highest band stopped early, with forces of up to 0.17 eV/Å, though its top had settled."]}, "run_times": ["relaxation with r²SCAN+rVV10 in our DFT code (12 atoms): 12 s on 8 vCPUs (AMD EPYC).", "starting structures, relaxed by the learned potential PET-MAD-S 1.6 (84 atoms): 62 s on 4 vCPUs (AMD EPYC).", "r²SCAN+rVV10 relaxations in our DFT code, with searches for lower electronic states, 7 runs (84 to 85 atoms): 29 to 440 s each on 16 vCPUs (AMD EPYC, Intel Xeon).", "a search for resting places and paths, by the learned potential PET-MAD-S 1.6 (85 atoms): 724 s on 8 vCPUs (AMD EPYC).", "r²SCAN+rVV10 climbing elastic band in our DFT code, with a search for lower electronic states at its top (85 atoms): 4,549 s on 16 vCPUs (Intel Xeon).", "single points in our DFT code, with searches for lower electronic states, by r²SCAN+rVV10, rev-vdW-DF2, RPBE, 5 runs (1 to 85 atoms): 60 to 1,579 s each on 16 vCPUs (AMD EPYC, Intel Xeon).", "HSE06+rVV10 single point in our DFT code, started from r²SCAN+rVV10's, with searches for lower electronic states, 3 runs (85 atoms): 229 to 567 s each on 16 vCPUs (AMD EPYC).", "single points in our DFT code, with searches for lower electronic states, by r²SCAN+rVV10 (84 atoms): 21 s on 16 vCPUs (AMD EPYC).", "HSE06+rVV10 single point in our DFT code, started from r²SCAN+rVV10's, with searches for lower electronic states, 2 runs (1 to 84 atoms): 15 to 18 s each on one H200.", "r²SCAN+rVV10 relaxation of the solid metal in our DFT code (2 atoms): 49 s on 8 vCPUs (AMD EPYC)."]}